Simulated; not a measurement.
{"title": "HF replacing H on (*Ge)₂(*GeH)GeH, with NH₃ as the proton's relay, on Ge(100)-(2×1), with one H on each dimer atom", "sort": "exchange of an end group", "process": "chemical etching, by neutral molecules or atoms in a vacuum, with no ions, light or solvent", "equation": "(*Ge)₂(*GeH)GeH + HF(g) + NH₃(g) → (*Ge)₂(*GeH)GeF + H₂(g) + NH₃(g)", "notation": "A star marks an atom that is bound to the rest of the solid, a dot a dangling bond, and (g) one molecule or atom in the gas.", "surface": "Ge(100)-(2×1), with one H on each dimer atom.", "molecules": ["HF, hydrogen fluoride", "NH₃, ammonia"], "series": [{"series": "A molecule breaks one of a surface atom's bonds (the proton's relay: NH₃; the surface: Ge(100)-(2×1), with one H on each dimer atom; the site: 1; the bond: to H; the atom's end groups: H; the atom's bonds to the solid: 3)", "what_changes": "the etchant", "here": "HF"}, {"series": "A molecule breaks one of a surface atom's bonds (the etchant: HF; the surface: Ge(100)-(2×1), with one H on each dimer atom; the site: 1; the bond: to H; the atom's end groups: H; the atom's bonds to the solid: 3)", "what_changes": "the proton's relay", "here": "NH₃"}, {"series": "A molecule breaks one of a surface atom's bonds (the etchant: HF; the proton's relay: NH₃; the atom's end groups: H; the atom's bonds to the solid: 3; the kind of bond: an end group's)", "what_changes": "the surface and its site", "here": "Ge(100)-(2×1), with one H on each dimer atom; site 1; (*Ge)₂(*GeH)GeH; bond to H"}], "method": {"slab": "The slab was cut from the bulk crystal, with 7 atomic layers and an H-capped back. The lowest 2 layers and their H are held. For this record DFT relaxed all but the 32 held atoms of the slab's 80 (Ge₅₆H₂₄), in a periodic cell of 11.31 by 11.31 Å at 90° (1.28 nm²) that is 27.5 Å high. The cell's sides and the held atoms' places were set beforehand, with our DFT code, another plane-wave PAW code.", "dft": "Plane-wave PAW DFT in VASP 6.6.1, with a cutoff of 500 eV, a 2×2 mesh of k-points shifted from Γ by 0.5 and 0.5 of a step, Gaussian smearing of 0.01 eV and a dipole correction. Each gas is one molecule in a box, at the same cutoff. The PAW datasets are VASP's F_GW_new, Ge_GW, Ge_d, H_GW and N_GW_new, whose projectors are applied in real space on slabs. Of an element's two, the one with the d shell as valence is for its atoms in the bonds that the search named, those that leave, those bound to N, O or F before the step, and a gas's. Structures were converged on r²SCAN+rVV10's own forces, to 0.03 eV/Å unless a doubt says otherwise, by our optimiser, in which a learned potential only chooses the next point. Each energy is then a single point from a fresh start, with its total moment held at a whole number. Where a closed shell on a slab had orbitals that polarise easily, or a narrow gap, a start with opposed moments was tried too, and a triplet if that won, if the gap was narrow or, in r²SCAN+rVV10, if one atom had filled and empty levels close together. A molecule with a small gap was tried at other total moments. Other methods began from r²SCAN+rVV10's moments, and on a slab kept an open shell's total. The lowest state is given, and that search can miss a lower one. The values in HSE06-D3(BJ), rev-vdW-DF2 and RPBE are such single points on r²SCAN+rVV10's structures, and not those methods' own minima or saddles. RPBE has no dispersion term, so can put a state that dispersion binds, as it does a large adsorbed molecule, far too high. Short launches in RPBE start each run, seed its spins, and print the charges of r²SCAN+rVV10's orbitals, which they then hold still. Their energies and forces, of which VASP can warn, aren't used. HSE06's exact exchange is on VASP's coarser grid (PRECFOCK = Fast), which by an estimate puts about 1% of such cases off by 0.02 to 0.05 eV, or over 10% of a small value.", "search": "Paths were searched with the potential PET-MAD (PET-MAD-S 1.6, learned from r²SCAN without spin), with D3(BJ) added. From 1 choice of reacting atoms it relaxed 179 poses with the bonds half made, tried to climb from 26 of them to saddles, and drove the bonds from 16 other starts, and found 42 paths, repeats included. 6 of the lowest paths were then tried in DFT. The record gives one that runs downhill from the gas if there is one, and otherwise the lowest, preferring those without side reactions. Each saddle has a negative curvature in DFT, and was followed down on both sides. A lower path, or another reaction altogether, may exist. Any barrier between the gas and the path's start wasn't searched for in DFT. Beside those counts, a second search from 40 new starts, with another learned potential, offered DFT two further paths. The path that is given came from it. The lowest product was also sought by a second search, from new starts.", "clusters": "A value “on a cluster” is the slab's in HSE06-D3(BJ), plus the named method's less HSE06-D3(BJ)'s on H14FGe4N, which is cut from each structure around the reacting atoms, with H on its 8 cut bonds. A gas is its own cluster. Those runs are PySCF's, all-electron and scalar-relativistic (X2C), with density fitting and no counterpoise correction. The functionals are in x2c-TZVPPall with added diffuse functions, and the VV10 and rVV10 terms are evaluated on densities that were converged without them. CCSD(T) is on restricted Hartree–Fock orbitals in x2c-TZVPPall, with a frozen core, and without the empty natural orbitals that MP2 and HSE06 hardly fill. MP2 adds those orbitals and the step to x2c-QZVPPall with diffuse functions, without extrapolating. Whatever the cluster leaves out, such as most of a molecule's binding by dispersion, stays the hybrid's. As a test of the cut, the change from r²SCAN+rVV10 to HSE06-D3(BJ) in the barrier differs by 0.03 eV between cluster and slab, or 3% of that value. In six steps of deposition, ωB97M-V's values on a cluster lay a mean 0.07 eV (6%) from its values on the whole slab in our DFT code, mostly binding more, and 0.19 eV (25%) for one adsorption.", "zero_point_terms": "They are harmonic, from the vibrations of 12 atoms at and around the reacting bonds, with all the others held. DFT's are from central differences of 0.03 Å, which soften the turning of an X–H, so that a free H₂'s or HF's reads up to about 200i cm⁻¹. "}, "known_errors": ["Where 17 saddles from the same search were set against experiments, mostly for small molecules on silicon and metals, r²SCAN+rVV10's energy from the gas was off by 0.38 eV on average (70% of their mean size), and too low in 16. Against seven measured activation energies of eliminations from silanes, halodisilanes and germanes in the gas, r²SCAN+rVV10 with zero-point terms was off by 0.18 eV on average (8%), and missed our mark on the changes between like reactions (0.28 eV off, or about 100% of their mean size). On those molecules ωB97M-V (7%) and CCSD(T) (5%) met our marks. The highest step of one atom's removal didn't predict the measured activation energies of eight whole etches of Si and SiO₂, and missed our mark. Three of those, all by halogens or their atoms, had a stage for which no path to a stable product was found, and the other five were off by 0.8 eV on average (about 80%). These checks, and any counts of repeated searches, are from calculations in our DFT code, another code. The quickest 26 of 28 steps that were searched afresh in both codes had the same sort of outcome, though in one a search found only a part of the path. Their r²SCAN+rVV10 barriers and other energies differed by a mean 0.018 eV (under 2%), and by at most 0.05 eV but for two reaction energies (0.13 and 0.28 eV), whose searches probably found different products. The other 2 weren't compared.", "In a random 44 steps with a whole barrier, a harder search from another seed moved that by a mean 0.04 eV (3%), and lowered no highest saddle by over 0.05 eV, but in two it found only a barrier 0.3 or 0.5 eV (5 or 48%) higher. Of eight with a partial or stray path, it lowered one by 1.05 eV (75% of those barriers' mean). Of 11 with no barrier, it gave a saddle in one. ", "Energies are electronic ones, extrapolated to no smearing, with no zero-point, thermal or entropy terms and no spin–orbit coupling. They hold for this slab and coverage, and the slab's size wasn't varied for this case."], "reacting_bonds": {"mechanism_searched": "The reacting Ge atom gains F, and the H atom from which it parts gains H. The proton goes by way of NH₃, which takes it and gives up one of its own.", "site_and_mechanism": "by a relay", "bonds_to_form": ["Ge49–F81", "N83–H82", "H73–H84"], "bonds_to_break": ["F81–H82", "N83–H84", "Ge49–H73"]}, "outcome": "One saddle was found on the path.", "values": [{"quantity": "barrier", "definition": "The energy of the saddle less that of the adsorbed complex. The path itself starts 0.09 eV above the latter, and no barrier between those two was calculated.", "eV": {"r²SCAN+rVV10": 1.24, "CCSD(T) on a cluster": 1.58, "HSE06-D3(BJ)": 1.34, "rev-vdW-DF2": 1.13, "RPBE": 1.09, "ωB97M-V on a cluster": 1.49}, "agreement": "The slab's 3 methods with dispersion span 0.21 eV, or 17% of r²SCAN+rVV10's value.", "zero_point_term_to_add_eV": {"r²SCAN+rVV10": -0.08}}, {"quantity": "saddle's energy from the gas", "definition": "The energy of the saddle less that of the reactants apart. It's negative where the saddle lies below the gas's level.", "eV": {"r²SCAN+rVV10": 0.2, "CCSD(T) on a cluster": 0.78, "HSE06-D3(BJ)": 0.41, "rev-vdW-DF2": 0.18, "RPBE": 0.92, "ωB97M-V on a cluster": 0.6}, "agreement": "The slab's 3 methods with dispersion agree on the sign, and span 0.23 eV, or 115% of r²SCAN+rVV10's value. RPBE, without dispersion, has the same sign as r²SCAN+rVV10.", "zero_point_term_to_add_eV": {"r²SCAN+rVV10": 0.07}}, {"quantity": "reverse barrier", "definition": "The energy of the saddle less that of the path's end.", "eV": {"r²SCAN+rVV10": 1.05, "CCSD(T) on a cluster": 1.46, "HSE06-D3(BJ)": 1.11, "rev-vdW-DF2": 1.03, "RPBE": 1.12, "ωB97M-V on a cluster": 1.37}, "agreement": "The slab's 3 methods with dispersion span 0.08 eV, or 8% of r²SCAN+rVV10's value.", "zero_point_term_to_add_eV": {"r²SCAN+rVV10": 0.08}}, {"quantity": "adsorption energy", "definition": "The energy of the adsorbed complex less that of the reactants apart. It's negative where the gas binds, before it reacts. Only places near the reacting sites were searched.", "eV": {"r²SCAN+rVV10": -1.04, "CCSD(T) on a cluster": -0.79, "HSE06-D3(BJ)": -0.92, "rev-vdW-DF2": -0.95, "RPBE": -0.17, "ωB97M-V on a cluster": -0.89}, "agreement": "The slab's 3 methods with dispersion agree on the sign, and span 0.12 eV, or 12% of r²SCAN+rVV10's value. RPBE, without dispersion, has the same sign as r²SCAN+rVV10.", "zero_point_term_to_add_eV": {"r²SCAN+rVV10": 0.15}}, {"quantity": "reaction energy", "definition": "The energy of the products apart less that of the reactants apart. It's negative where the step releases energy. The surface after was relaxed from this path's end, and may not be in its lowest form.", "eV": {"r²SCAN+rVV10": -0.37, "CCSD(T) on a cluster": -0.22, "HSE06-D3(BJ)": -0.21, "rev-vdW-DF2": -0.4, "RPBE": -0.32, "ωB97M-V on a cluster": -0.29}, "agreement": "The slab's 3 methods with dispersion agree on the sign, and span 0.19 eV, or 51% of r²SCAN+rVV10's value. RPBE, without dispersion, has the same sign as r²SCAN+rVV10.", "zero_point_term_to_add_eV": {"r²SCAN+rVV10": -0.12}}, {"quantity": "reaction energy before anything leaves", "definition": "The energy of the path's end less that of the reactants apart.", "eV": {"r²SCAN+rVV10": -0.84, "CCSD(T) on a cluster": -0.68, "HSE06-D3(BJ)": -0.7, "rev-vdW-DF2": -0.85, "RPBE": -0.2, "ωB97M-V on a cluster": -0.77}, "agreement": "The slab's 3 methods with dispersion agree on the sign, and span 0.15 eV, or 18% of r²SCAN+rVV10's value. RPBE, without dispersion, has the same sign as r²SCAN+rVV10.", "zero_point_term_to_add_eV": {"r²SCAN+rVV10": -0.01}}, {"quantity": "desorption energy of what leaves", "definition": "The energy of the products apart less that of the path's end. It includes the surface's relaxation afterwards, and no barrier to it was searched for.", "eV": {"r²SCAN+rVV10": 0.47, "CCSD(T) on a cluster": 0.47, "HSE06-D3(BJ)": 0.49, "rev-vdW-DF2": 0.46, "RPBE": -0.12, "ωB97M-V on a cluster": 0.49}, "agreement": "The slab's 3 methods with dispersion agree on the sign, and span 0.03 eV, or 6% of r²SCAN+rVV10's value. RPBE, without dispersion, has the opposite sign to r²SCAN+rVV10.", "zero_point_term_to_add_eV": {"r²SCAN+rVV10": -0.12}}], "rate_constants": {"about": "log₁₀ of rates in s⁻¹ over one saddle at one site, by harmonic transition-state theory. Each takes its method's energies, and r²SCAN+rVV10's quantum vibrations of the atoms that the zero-point terms cover, with those under 50 cm⁻¹ raised to that. The spread is that of the methods with dispersion. It isn't the whole error, since tunnelling, other paths, anharmonic motion and the other atoms' entropy are left out. None is given where a barrier is too low for the theory, or from a molecule that the method binds by under 3kT. They haven't been checked against measurements, and aren't rates of growth or etching.", "tables": [{"of": "From the adsorbed complex over the saddle. The molecule can desorb instead, so this doesn't rank gases by how readily they react.", "rates": [{"celsius": 25, "log10_per_second": {"r²SCAN+rVV10": -7.0, "CCSD(T) on a cluster": -12.6, "HSE06-D3(BJ)": -8.6, "rev-vdW-DF2": -5.2, "RPBE": null, "ωB97M-V on a cluster": -11.2}, "spread_in_decades": 7.4}, {"celsius": 250, "log10_per_second": {"r²SCAN+rVV10": 1.5, "CCSD(T) on a cluster": -1.7, "HSE06-D3(BJ)": 0.6, "rev-vdW-DF2": 2.6, "RPBE": null, "ωB97M-V on a cluster": -0.9}, "spread_in_decades": 4.3}, {"celsius": 600, "log10_per_second": {"r²SCAN+rVV10": 6.1, "CCSD(T) on a cluster": 4.2, "HSE06-D3(BJ)": 5.5, "rev-vdW-DF2": 6.7, "RPBE": null, "ωB97M-V on a cluster": 4.6}, "spread_in_decades": 2.5}]}, {"of": "Backwards from the path's end over the saddle. The molecule can desorb instead, so this doesn't rank gases by how readily they react.", "rates": [{"celsius": 25, "log10_per_second": {"r²SCAN+rVV10": -7.6, "CCSD(T) on a cluster": -14.7, "HSE06-D3(BJ)": -8.6, "rev-vdW-DF2": -7.4, "RPBE": null, "ωB97M-V on a cluster": -13.1}, "spread_in_decades": 7.3}, {"celsius": 250, "log10_per_second": {"r²SCAN+rVV10": 0.0, "CCSD(T) on a cluster": -4.0, "HSE06-D3(BJ)": -0.6, "rev-vdW-DF2": 0.1, "RPBE": null, "ωB97M-V on a cluster": -3.2}, "spread_in_decades": 4.1}, {"celsius": 600, "log10_per_second": {"r²SCAN+rVV10": 3.8, "CCSD(T) on a cluster": 1.4, "HSE06-D3(BJ)": 3.5, "rev-vdW-DF2": 3.9, "RPBE": null, "ωB97M-V on a cluster": 1.9}, "spread_in_decades": 2.5}]}]}, "notes": ["A separate search over sites and conformers found no product of this equation alone that lies more than 0.05 eV below this path's."], "states": {"about": "All of these are r²SCAN+rVV10's, unless a key names another method. An atom's number is its place in the cell, and a bonded neighbour is any atom within about 1.3 times the sum of the covalent radii, which at a saddle can be a mere contact. Energies count from the surface before the step, with any arriving gas far away. An imaginary wavenumber is from DFT's curvature along a direction that the optimiser's model gave, so its size is roughly a lower limit. Stiff vibrations are the harmonic ones above 1300 cm⁻¹, of the atoms around the reacting bonds alone. A slab's gap and edges are those of the whole thin slab at its k-points, surface states and underside included, so they aren't the material's own. Those points omit Γ, so they can overstate even the slab's gap, and serve only to compare states. Where a molecule has no bound empty level, its LUMO is a state of its box. The dipole is the whole cell's, and is positive where its positive end is on top. Bader's charges are left out where their basins were doubtful, and on a slab with covalent bonds between like atoms, where their signs can mislead. Hirshfeld's are on another scale, and are usually several times smaller. ", "in_order": [{"state": "the surface before the step", "is": "a minimum", "lengths_Å": {"Ge49–H73": 1.54}, "stiff_vibrations_per_cm": [2051, 2076], "bonded_neighbours_Å": {"Ge49": "H73 1.54, Ge41 2.45, Ge42 2.45, Ge52 2.50", "H73": "Ge49 1.54"}, "hirshfeld_charges_e": {"Ge49": 0.06, "H73": -0.06}, "gap_eV": {"r²SCAN+rVV10": 1.39, "HSE06-D3(BJ)": 1.74}, "band_edges_from_the_vacuum_eV": {"r²SCAN+rVV10": {"highest_filled": -4.92, "lowest_empty": -3.54}, "HSE06-D3(BJ)": {"highest_filled": -5.11, "lowest_empty": -3.36}}, "dipole_e_Å": -0.02}, {"state": "the first arriving gas", "is": "a molecule of HF", "lengths_Å": {"F81–H82": 0.92}, "stiff_vibrations_per_cm": [4055], "bonded_neighbours_Å": {"F81": "H82 0.92", "H82": "F81 0.92"}, "hirshfeld_charges_e": {"F81": -0.22, "H82": 0.22}, "homo_lumo_gap_eV": {"r²SCAN+rVV10": 9.72, "HSE06-D3(BJ)": 10.73}}, {"state": "the second arriving gas", "is": "a molecule of NH₃", "lengths_Å": {"N83–H84": 1.01}, "stiff_vibrations_per_cm": [1663, 1665, 3449, 3570, 3574], "bonded_neighbours_Å": {"N83": "H85 1.01, H84 1.01, H86 1.01", "H84": "N83 1.01"}, "hirshfeld_charges_e": {"N83": -0.3, "H84": 0.1}, "homo_lumo_gap_eV": {"r²SCAN+rVV10": 6.21, "HSE06-D3(BJ)": 6.75}}, {"state": "the adsorbed complex", "is": "a minimum off the path, the lowest that was found with the gas whole, which may lie at another site", "energy_eV": -1.04, "lengths_Å": {"N83–H82": 1.47, "F81–H82": 1.02, "N83–H84": 1.02, "F81–Ge54": 2.83, "F81–Ge49": 2.84}, "stiff_vibrations_per_cm": [1645, 1653, 2047, 2065, 2166, 3411, 3509, 3559], "bonded_neighbours_Å": {"Ge49": "H73 1.54, Ge42 2.45, Ge41 2.45, Ge52 2.49", "Ge54": "H78 1.55, Ge43 2.45, Ge46 2.45, Ge55 2.49", "F81": "H82 1.02", "H82": "F81 1.02", "N83": "H85 1.01, H84 1.02, H86 1.02", "H84": "N83 1.02"}, "hirshfeld_charges_e": {"Ge49": 0.07, "Ge54": 0.07, "F81": -0.21, "H82": 0.09, "N83": -0.17, "H84": 0.11}, "gap_eV": {"r²SCAN+rVV10": 1.38, "HSE06-D3(BJ)": 1.74}, "dipole_e_Å": 0.36}, {"state": "the path's start", "is": "a minimum", "energy_eV": -0.95, "lengths_Å": {"Ge49–F81": 3.18, "N83–H82": 1.55, "H73–H84": 2.61, "F81–H82": 0.99, "N83–H84": 1.01, "Ge49–H73": 1.54}}, {"state": "the saddle", "is": "a saddle", "energy_eV": 0.2, "lengths_Å": {"Ge49–F81": 1.82, "N83–H82": 1.02, "H73–H84": 1.06, "F81–H82": 2.59, "N83–H84": 1.25, "Ge49–H73": 1.82}, "angles_deg": {"H82–F81–Ge49": 97, "H73–Ge49–F81": 81, "F81–H82–N83": 91, "H84–N83–H82": 107, "N83–H84–H73": 175, "Ge49–H73–H84": 114}, "imaginary_wavenumber_per_cm": 660, "bonded_neighbours_Å": {"Ge49": "F81 1.82, H73 1.82, Ge41 2.45, Ge42 2.47, Ge52 2.65", "H73": "Ge49 1.82", "F81": "Ge49 1.82", "H82": "N83 1.02", "N83": "H86 1.02, H85 1.02, H82 1.02, H84 1.25", "H84": "N83 1.25"}, "hirshfeld_charges_e": {"Ge49": 0.18, "H73": -0.11, "F81": -0.27, "H82": 0.13, "N83": -0.1, "H84": 0.05}, "gap_eV": {"r²SCAN+rVV10": 1.4, "HSE06-D3(BJ)": 1.76}, "dipole_e_Å": 0.26}, {"state": "the path's end", "is": "a minimum", "energy_eV": -0.84, "lengths_Å": {"Ge49–F81": 1.79, "N83–H82": 1.02, "H73–H84": 0.75, "F81–H82": 3.48, "N83–H84": 3.65, "Ge49–H73": 4.04}, "stiff_vibrations_per_cm": [1637, 1663, 2084, 3415, 3530, 3554, 4327], "bonded_neighbours_Å": {"Ge49": "F81 1.79, Ge41 2.45, Ge42 2.45, Ge52 2.50", "H73": "H84 0.75", "F81": "Ge49 1.79", "H82": "N83 1.02", "N83": "H85 1.02, H82 1.02, H86 1.02", "H84": "H73 0.75"}, "hirshfeld_charges_e": {"Ge49": 0.18, "H73": -0.02, "F81": -0.23, "H82": 0.09, "N83": -0.27, "H84": -0.01}, "gap_eV": {"r²SCAN+rVV10": 1.39, "HSE06-D3(BJ)": 1.75}, "dipole_e_Å": -0.06}, {"state": "the surface after the step", "is": "a minimum", "lengths_Å": {"Ge49–F81": 1.77}, "stiff_vibrations_per_cm": [2089], "bonded_neighbours_Å": {"Ge49": "F81 1.77, Ge42 2.45, Ge41 2.45, Ge52 2.51", "F81": "Ge49 1.77"}, "hirshfeld_charges_e": {"Ge49": 0.18, "F81": -0.26}, "gap_eV": {"r²SCAN+rVV10": 1.39, "HSE06-D3(BJ)": 1.75}, "band_edges_from_the_vacuum_eV": {"r²SCAN+rVV10": {"highest_filled": -5.22, "lowest_empty": -3.83}, "HSE06-D3(BJ)": {"highest_filled": -5.42, "lowest_empty": -3.66}}, "dipole_e_Å": -0.24}, {"state": "the first leaving gas", "is": "a molecule of H₂", "lengths_Å": {"H73–H84": 0.74}, "stiff_vibrations_per_cm": [4375], "bonded_neighbours_Å": {"H73": "H84 0.74", "H84": "H73 0.74"}, "hirshfeld_charges_e": {"H73": 0.0, "H84": 0.0}, "homo_lumo_gap_eV": {"r²SCAN+rVV10": 10.86, "HSE06-D3(BJ)": 11.46}}, {"state": "the second leaving gas", "is": "a molecule of NH₃", "lengths_Å": {"N83–H82": 1.01}, "stiff_vibrations_per_cm": [1661, 1662, 3443, 3564, 3565], "bonded_neighbours_Å": {"H82": "N83 1.01", "N83": "H86 1.01, H85 1.01, H82 1.01"}, "hirshfeld_charges_e": {"H82": 0.1, "N83": -0.3}, "homo_lumo_gap_eV": {"r²SCAN+rVV10": 6.21, "HSE06-D3(BJ)": 6.76}}]}, "structures": {"about": "Positions in Å of the reacting groups and the atoms that hold them, with the vacuum along +z. The minima and saddles are r²SCAN+rVV10's. The slab is periodic in its plane, so two bonded atoms may be printed a cell apart.", "the path's start": "Ge41 4.32 4.17 14.06; Ge42 7.15 6.99 13.99; Ge49 6.21 5.14 15.28; Ge52 7.96 3.36 15.31; H73 5.88 5.63 16.71; F81 5.55 2.96 17.50; H82 4.90 3.62 17.85; N83 3.87 4.68 18.33; H84 4.31 5.47 18.79; H85 3.38 5.03 17.52; H86 3.18 4.30 18.97", "the saddle": "Ge41 4.31 4.14 13.97; Ge42 7.18 7.03 14.03; Ge49 5.99 5.30 15.33; Ge52 7.88 3.45 15.35; H73 4.75 6.57 15.73; F81 5.85 5.03 17.12; H82 3.28 4.74 17.17; N83 3.15 5.75 17.19; H84 3.98 6.24 16.38; H85 2.19 5.99 16.96; H86 3.39 6.09 18.11", "the path's end": "Ge41 4.28 4.15 14.04; Ge42 7.17 7.02 14.02; Ge49 6.23 5.09 15.20; Ge52 8.00 3.32 15.27; H73 5.49 8.69 16.88; F81 5.84 5.51 16.89; H82 2.43 4.81 17.09; N83 2.83 5.67 16.72; H84 5.65 7.97 16.98; H85 2.35 6.43 17.19; H86 3.80 5.70 17.02"}, "run_times": ["search for the step's paths with the learned potential PET-MAD and D3(BJ) (86 atoms): 1,978 s on 16 vCPUs (AMD EPYC).", "starts for a second search with the learned potential PET-MAD and D3(BJ) (86 atoms): 306 s on 8 vCPUs (AMD EPYC).", "searches for saddles and their ends with a learned potential, and not DFT (86 atoms): 54 s on one shared H100.", "single points on a second search's paths with the learned potential PET-MAD and D3(BJ) (86 atoms): 67 s on 4 vCPUs (AMD EPYC).", "search for the lowest product with the learned potential PET-MAD and D3(BJ), 2 runs (82 to 86 atoms): 83 to 91 s each on 16 vCPUs (AMD EPYC).", "first guesses at the step's saddles with the learned potential PET-MAD and D3(BJ) (82 atoms): 151 s on 16 vCPUs (Intel Xeon).", "relaxations with a learned potential, and not DFT (80 atoms): 15 s on one shared H100.", "checks of the proposed structures with the learned potential PET-MAD and D3(BJ) (82 atoms): 28 s on 8 vCPUs (AMD EPYC).", "single points of a molecule or a capped cluster in HSE06-D3(BJ), ωB97M-V, r²SCAN+rVV10, in a triple-zeta basis, in PySCF, 9 runs (2 to 20 atoms): 7 to 184 s each on 8 vCPUs (AMD EPYC).", "CCSD(T) of a molecule or a capped cluster in a triple-zeta basis, with MP2 in a quadruple-zeta one, in PySCF, 5 runs (14 to 20 atoms): 367 to 2,003 s each on 16 vCPUs (AMD EPYC, Intel Xeon).", "CCSD(T) of a molecule or a capped cluster in a triple-zeta basis, with MP2 in a quadruple-zeta one, in PySCF, 4 runs (2 to 4 atoms): 5 to 10 s each on 8 vCPUs (AMD EPYC)."]}